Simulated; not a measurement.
{"material": "amorphous Ge₄₉S₅₁", "family": "selector and phase-change alloys", "design": {"base": "S", "second": "Ge", "second_percent": 49, "third": null, "third_percent": 0, "fourth": null, "fourth_percent": 0}, "nominal_atomic_percent": {"Ge": 49.0, "S": 51.0}, "method": "One cell of this glass, which learned potentials quenched from the melt and DFT then relaxed. One cell's values scatter about the glass's. The melts were cooled under a load, which was chosen to bring six trial glasses near their measured densities. So fast a quench leaves more disorder than a real glass has, and the composition may really crystallise or unmix. VASP then calculated the cells in r²SCAN+rVV10 at one k-point, without spin. A cell counts as relaxed if no force is over 0.15 eV/Å. A learned potential proposes how the ions follow a strain or a field, and directions in which it slides are pinned. That can leave one cell's modulus a fifth too high. The moduli are Voigt's averages, an upper bound. Neighbours are counted within 0.4 Å of the sum of their covalent radii but not across four-membered rings, and their means are over the atoms. The mean bond length averages each kind of bond's median. The formation energy is from the elements' crystals and molecules, whose runs had their own cutoff and k-meshes, with no correction. The electrons' responses are plain r²SCAN's. The spectrum is of independent electrons on a finer mesh, with the empty bands raised by HSE06's shift. Tauc's line is fitted where α is 100,000 to 400,000 per cm. The index is at 1550 nm, from that spectrum alone. The index leaves out the defects' absorption, below the Tauc gap or under 0.25 eV in r²SCAN. A nearly gapless cell's index can be a fifth from the others'.", "check_against_measurements": {"summary": "Against measurements on chalcogenide films and glasses, this method's mean error, and its root-mean-square error in a change, were: density 3% low and 4% (32 cases, and 1 with no value); Young's modulus 14% low and 20% (32 cases); index 7% high and 11% (18 cases); dielectric constant κ 4% high and 24% (8 cases, and 2 with no value); Tauc gap 22% low and 29% (27 cases). Over amorphous materials of all sorts, they were 1% high and 2% for 50 bond lengths, and 1% high and 13% for 53 coordination numbers. Between like materials the Tauc gap did no better than predicting no change. There were too few cases to judge dielectric constant κ. No formation energy or thermal conductivity was compared.", "properties": {"density": {"bar": "met", "least_change_taken_as_resolved": "10%"}, "Young's modulus": {"bar": "missed, with an error in a change of 20%, against a bar of 13% and 44% for predicting no change", "least_change_taken_as_resolved": "22%"}, "refractive index": {"bar": "missed, with an error in a change of 11%, against a bar of 3.5% and 22% for predicting no change", "least_change_taken_as_resolved": "13%"}, "mean bond length": {"bar": "missed, with an error in a change of 2.7% among films, against a bar of 2% and 22% for predicting no change", "least_change_taken_as_resolved": "4%"}, "mean coordination number": {"bar": "missed, with an error in a change of 13% (15% among films), against a bar of 10% and 69% for predicting no change", "least_change_taken_as_resolved": "17%"}}, "failed": {"Tauc gap, between like materials": "an error in a change of 29%, against a bar of 9% and 24% for predicting no change"}}, "atoms_in_the_cell": {"Ge": 49, "S": 51}, "density_g_per_cm3": 3.66, "youngs_modulus_gpa": 35.132, "mean_coordination": 2.96, "mean_bond_length_angstrom": 2.359, "formation_energy_ev_per_atom": -0.169, "static_dielectric_constant": 20.162, "refractive_index": 3.23, "tauc_gap_ev": 0.842, "bulk_modulus_gpa": 24.706, "shear_modulus_gpa": 13.908, "electronic_dielectric_constant": 10.168, "hse06_gap_between_levels_at_gamma_ev": 1.02, "failures": [], "structure_from_the_learned_potential": {"cubic_cell_side_angstrom": 13.348, "positions_angstrom": {"Ge": [[3.917, 0.14, 10.928], [2.399, 7.865, 2.73], [3.028, 2.475, 2.473], [11.293, 7.034, 6.041], [9.615, 10.569, 7.07], [4.369, 0.509, 3.313], [2.108, 2.942, 5.927], [8.386, 9.553, 12.213], [2.403, 11.704, 13.326], [1.661, 6.496, 12.888], [4.704, 9.207, 4.845], [10.537, 12.59, 1.329], [12.219, 13.24, 5.812], [1.803, 6.68, 6.03], [6.183, 3.312, 4.143], [6.467, 8.872, 8.736], [0.322, 4.819, 8.774], [6.56, 12.299, 10.53], [13.319, 10.707, 7.896], [10.059, 2.412, 2.611], [2.277, 0.013, 7.121], [1.985, 8.322, 9.672], [8.494, 8.103, 3.214], [10.061, 9.025, 5.154], [9.384, 3.283, 6.274], [0.939, 1.79, 12.908], [7.187, 10.684, 7.31], [6.692, 13.08, 0.013], [4.42, 7.559, 9.242], [11.899, 4.254, 13.188], [8.372, 8.163, 10.19], [8.676, 0.963, 7.665], [10.853, 10.545, 9.25], [0.108, 9.375, 4.006], [5.92, 6.187, 6.369], [1.474, 10.723, 5.635], [2.836, 3.331, 12.551], [0.647, 1.62, 2.091], [10.001, 9.735, 0.72], [10.135, 5.192, 4.72], [7.004, 5.804, 12.267], [10.188, 4.792, 10.324], [2.759, 11.967, 3.739], [12.229, 2.297, 8.378], [7.372, 13.154, 4.461], [9.422, 2.649, 0.139], [9.42, 2.506, 10.86], [6.321, 3.33, 11.722], [4.632, 9.284, 12.368]], "S": [[1.466, 13.257, 11.709], [5.138, 7.061, 11.372], [6.173, 12.841, 2.403], [13.16, 7.183, 4.635], [7.366, 2.49, 9.907], [8.072, 5.871, 10.132], [11.445, 4.055, 3.229], [11.218, 4.784, 8.309], [8.887, 11.252, 2.019], [0.548, 4.54, 6.328], [1.406, 0.987, 5.08], [4.281, 13.316, 13.227], [3.194, 9.416, 6.453], [0.938, 8.256, 11.676], [4.289, 2.568, 10.946], [5.239, 10.422, 10.284], [4.269, 5.795, 7.917], [5.117, 7.044, 4.422], [0.328, 5.371, 0.914], [5.447, 1.129, 5.21], [8.719, 11.322, 10.825], [6.664, 12.703, 8.194], [2.867, 2.242, 7.85], [9.861, 12.723, 6.296], [11.332, 5.982, 11.761], [1.334, 12.619, 1.984], [7.556, 7.433, 7.041], [0.608, 7.279, 8.156], [3.299, 3.905, 4.28], [8.303, 5.815, 3.618], [3.397, 7.181, 0.775], [6.421, 10.614, 5.175], [11.811, 11.02, 0.379], [6.593, 9.584, 0.188], [11.618, 2.172, 6.136], [8.494, 2.161, 4.315], [0.027, 13.098, 8.059], [6.506, 4.046, 6.303], [10.373, 8.255, 9.245], [10.143, 0.555, 12.95], [12.831, 2.822, 11.578], [11.257, 0.478, 3.039], [6.978, 2.147, 0.232], [4.069, 3.825, 1.003], [11.521, 10.43, 4.117], [1.744, 10.519, 9.341], [2.389, 5.13, 11.307], [3.919, 9.986, 2.884], [0.68, 9.114, 1.877], [10.405, 1.058, 9.342], [10.246, 7.799, 1.7]]}}, "structure_relaxed_by_dft": {"cubic_cell_side_angstrom": 13.307, "positions_angstrom": {"Ge": [[3.86, 0.098, 10.865], [2.294, 7.774, 2.79], [3.064, 2.412, 2.38], [11.069, 7.029, 6.108], [9.458, 10.715, 7.193], [4.367, 0.439, 3.276], [2.258, 2.953, 5.87], [8.253, 9.519, 12.218], [2.206, 11.568, 13.301], [1.698, 6.392, 12.824], [4.656, 9.207, 4.84], [10.553, 12.615, 1.204], [11.9, 13.082, 5.424], [1.829, 6.735, 6.112], [6.15, 3.327, 4.05], [6.412, 8.773, 8.684], [0.218, 4.73, 8.659], [6.314, 12.271, 10.397], [13.238, 10.887, 7.947], [10.237, 2.542, 2.596], [2.45, 0.065, 7.131], [1.99, 8.325, 9.693], [8.465, 8.086, 3.257], [9.886, 9.09, 5.312], [9.548, 3.066, 6.143], [0.967, 1.7, 12.838], [7.004, 10.683, 7.322], [6.477, 12.908, 13.28], [4.407, 7.482, 9.298], [11.944, 4.206, 12.976], [8.274, 8.145, 10.189], [8.548, 1.139, 7.672], [10.619, 10.762, 9.448], [0.029, 9.35, 4.111], [5.888, 6.125, 6.359], [1.47, 10.773, 5.674], [2.912, 3.219, 12.407], [0.665, 1.667, 2.081], [9.959, 9.712, 0.687], [10.027, 5.157, 4.78], [7.066, 5.702, 12.324], [10.25, 4.881, 10.1], [2.7, 11.928, 3.734], [12.433, 1.991, 8.162], [7.426, 13.04, 4.258], [9.601, 2.945, 0.216], [9.703, 2.478, 10.749], [6.462, 3.16, 11.854], [4.555, 9.15, 12.442]], "S": [[1.176, 13.033, 11.75], [5.176, 6.941, 11.415], [6.049, 12.577, 2.339], [13.014, 7.173, 4.805], [7.547, 2.328, 10.02], [8.071, 5.838, 10.113], [11.489, 4.259, 3.295], [11.177, 5.187, 8.007], [8.87, 11.321, 1.917], [0.671, 4.529, 6.244], [1.517, 1.006, 5.092], [4.067, 13.214, 13.168], [3.235, 9.518, 6.523], [0.973, 8.215, 11.711], [4.46, 2.497, 10.862], [5.143, 10.317, 10.358], [4.214, 5.752, 7.895], [5.096, 7.035, 4.425], [0.309, 5.283, 0.877], [5.533, 1.114, 5.112], [8.555, 11.44, 10.926], [6.191, 12.602, 8.091], [3.066, 2.298, 7.789], [9.646, 12.788, 6.18], [11.39, 5.995, 11.636], [1.224, 12.56, 2.033], [7.555, 7.332, 7.067], [0.622, 7.304, 8.188], [3.376, 3.905, 4.152], [8.222, 5.773, 3.646], [3.36, 7.044, 0.871], [6.458, 10.52, 5.12], [11.756, 10.995, 0.22], [6.532, 9.498, 0.312], [11.744, 2.124, 5.917], [8.546, 2.176, 4.119], [0.323, 13.232, 8.275], [6.464, 3.99, 6.258], [10.35, 8.431, 9.448], [10.318, 0.82, 12.896], [12.936, 2.814, 11.413], [11.324, 0.468, 3.034], [6.901, 1.9, 0.362], [4.097, 3.774, 0.911], [11.377, 10.417, 4.178], [1.702, 10.528, 9.419], [2.409, 5.065, 11.2], [3.792, 9.903, 2.881], [0.552, 9.044, 1.964], [10.482, 1.008, 9.092], [10.239, 7.805, 1.739]]}}, "run_times": ["melt and quench on a learned NEP in LAMMPS, and an anneal on PET-MAD-S 1.6, 6 runs (100 atoms): 829 to 928 s each on 4 vCPUs (Intel Xeon).", "r²SCAN+rVV10 relaxation in VASP, 6 runs (100 atoms): 353 to 1,541 s each on 16 vCPUs (AMD EPYC, Intel Xeon).", "r²SCAN response to a field in VASP, 4 runs (100 atoms): 1,248 to 2,606 s each on 16 vCPUs (AMD EPYC, Intel Xeon).", "r²SCAN+rVV10 force constants in VASP, 4 runs (100 atoms): 432 to 709 s each on 16 vCPUs (AMD EPYC, Intel Xeon).", "r²SCAN+rVV10 elastic constants in VASP, 6 runs (100 atoms): 592 to 1,098 s each on 16 vCPUs (AMD EPYC, Intel Xeon).", "HSE06 levels in VASP, 4 runs (100 atoms): 120 to 210 s each on 16 vCPUs (AMD EPYC, Intel Xeon).", "r²SCAN optical spectrum in VASP, 4 runs (100 atoms): 342 to 619 s each on 16 vCPUs (AMD EPYC, Intel Xeon)."]}